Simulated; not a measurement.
{"formula": "Ni2IrZnB", "space_group": "P4/mmm", "property": "electric field gradients and quadrupole couplings", "method": {"name": "r²SCAN", "program": "our DFT code", "known_error": "These runs use's own PAW data, which differ from the ground state's."}, "notes": ["The gradients are for atoms at rest. Vzz is the tensor's principal value of largest size. A coupling is the size of eQVzz/h, for the isotope's tabulated quadrupole moment Q (Stone, IAEA, INDC(NDS)-0833, 2021).", "Spin–orbit coupling is left out, which can move the gradients at and beside Ir. In our tests it moved some heavy elements' by next to nothing, and Bi's in Bi₂Se₃ by over half."], "caution": "Some of these results are doubtful; see the notes after them.", "values": {"sites": {"Ni": {"Vzz_1e21_V_per_m2": 3.35, "asymmetry": 0.71, "isotope": "61Ni", "quadrupole_coupling_size_MHz": 13.1, "highest_NQR_line_MHz": 7.09}, "Ir": {"Vzz_1e21_V_per_m2": -27.4, "asymmetry": 0.0, "Vzz_axis": "along c (towards a neighbouring B)", "isotope": "191Ir", "quadrupole_coupling_size_MHz": 541, "highest_NQR_line_MHz": 271}, "Zn": {"Vzz_1e21_V_per_m2": 4.13, "asymmetry": 0.0, "isotope": "67Zn", "quadrupole_coupling_size_MHz": 12.2, "highest_NQR_line_MHz": 3.66}, "B": {"Vzz_1e21_V_per_m2": -0.37, "asymmetry": 0.0, "isotope": "11B", "quadrupole_coupling_size_MHz": 0.365, "highest_NQR_line_MHz": 0.182}}}, "structure": {"cell": {"a": 3.814, "c": 4.004}, "sites": [["Ni", "2e", 0, 0.5, 0.5], ["Ir", "1a", 0, 0, 0], ["Zn", "1c", 0.5, 0.5, 0], ["B", "1b", 0, 0, 0.5]], "relaxed_in": "r²SCAN", "starting_structure": "a calculated one from the Alexandria database"}, "ground_state": {"method": "r²SCAN", "program": "our DFT code", "energy_above_hull_meV_per_atom": 111, "magnetic_order": "none"}, "notes_on_the_results": {"notes": ["By Löwdin's projections in our DFT code, Ir's d orbitals hold 8.17 electrons, and dxy + dx²−y² − (dxz + dyz)/2 − dz² is +0.44, with z along the axis of Vzz. These counts move charge from anions to cations, so they compare only between sites with like neighbours, and to about 0.03 electron. A positive imbalance makes Vzz more positive, but uneven p orbitals, which aren't counted, often outweigh it.", "The gradient at Ir is less sure than the known error says.", "The gradient at Ni is less sure than the known error says. In our repeats of gradients over 0.3 × 10²¹ V/m² that passed our other checks, our DFT code's and VASP's sizes differed by over a quarter at 17 of 48 sites of Ni, against 4% of the sites of most other elements.", "At Ni, Zn and B, a coarser mesh of k-points may change the gradient by up to a quarter, or by 0.04 × 10²¹ V/m² where it is small."]}, "run_times": {"this_property": ["Our DFT code, r²SCAN single point with electric field gradients (5 atoms, 6,300 k-points): 47 s on 4 vCPUs (Intel Xeon).", "Our DFT code, r²SCAN single point with electric field gradients on a coarser k-mesh as a check (5 atoms, 3,136 k-points): 23 s on 4 vCPUs (Intel Xeon).", "Our DFT code, r²SCAN single point (5 atoms, 1,452 k-points): 22 s on 4 vCPUs (Intel Xeon).", "Together these used 6.1 vCPU-minutes."]}}